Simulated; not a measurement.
{"formula": "Ni2GaAl4", "space_group": "R-3m", "property": "Bader charges", "method": {"name": "r²SCAN, with Bader's analysis of the density", "program": "our DFT code", "known_error": "In our tests on over 100 crystals, our DFT code's and VASP's mean charges of an element differed by 0.01 e in the median, and by about 0.3 e at most, in perchlorates, where our DFT code's match a calculation with all the electrons."}, "notes": ["Sites are numbered by element in the order of the structure's list, and are given only where an element's atoms differ by 0.05 e or more.", "A Bader charge is not an oxidation state: in a salt it's usually smaller, and in an alloy it also counts how the atoms share the space.", "Our own script averages the atoms' charges, and gives any maximum of the density on a bond between two like atoms of a non-metal or metalloid to those atoms.", "Electrons between the atoms, as in an electride, count as an atom's unless the density has a maximum there."], "values": {"mean_charges_e": {"Ni": -3.08, "Ga": -0.35, "Al": 1.63}, "charges_of_unlike_sites_e": {"Al1": 1.71, "Al2": 1.55}, "mean_basin_volumes_Å3": {"Ni": 26.4, "Ga": 21.4, "Al": 8.8}}, "structure": {"cell": {"a": 3.951, "c": 24.322}, "sites": [["Ni", "6c", 0, 0, 0.0968], ["Ga", "3a", 0, 0, 0], ["Al", "6c", 0, 0, 0.1979], ["Al", "6c", 0, 0, 0.4006]], "relaxed_in": "r²SCAN", "starting_structure": "a calculated one from the Alexandria database"}, "ground_state": {"method": "r²SCAN", "program": "our DFT code", "energy_above_hull_meV_per_atom": 102, "magnetic_order": "none"}, "run_times": {"this_property": ["Our DFT code, r²SCAN single point with Bader charges (7 atoms, 800 k-points): 34 s on 4 vCPUs (Intel Xeon)."]}}